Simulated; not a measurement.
{"formula": "Pr2W2O9", "space_group": "P2_1/c", "property": "effective masses", "method": {"name": "r²SCAN without spin–orbit coupling or phonons, as the bare bands' conductivity masses, averaged over each edge's carriers at 300 K", "program": "Our DFT code and BoltzTraP2 26.3.1"}, "notes": ["A carrier's mass is the harmonic mean over directions.", "The distance to the next band is the least at one k-point, among the states within 0.1 eV of the edge.", "Spin–orbit coupling on its heavy atoms can change the masses markedly.", "Real 4f levels, which are left out, can lie within the gap, and then take the place of a band edge.", "The remaining notes are on the crystal's structure and ground state.", "Pr is calculated as trivalent, with its 4f electrons held in the core, so their moment and levels are left out. Its PAW file is pslibrary's, regenerated with an added f projector that was set by agreement with VASP.", "Pr's filled 4f level can really lie above the anions' bands, and narrow the gap greatly.", "The gap in r²SCAN is usually too narrow, unless a real 4f level lies inside it.", "The ground state's values with spin–orbit coupling are our DFT code's without it, plus the changes that VASP finds in r²SCAN, since our DFT code can't add it with our PAW files that hold 4f electrons in the core."], "caution": "Some of these results are doubtful; see the notes after them.", "values": {"electron_mass_mₑ": 4.0, "electron_masses_by_direction_mₑ": {"along c": 1.5, "normal to the bc plane": 20, "along b": 20}, "electron_density_of_states_mass_mₑ": 9.9, "effective_density_of_conduction_states_at_300_K_per_cm3": 7.8e+20, "conduction_bottom_at": "Γ", "distance_to_the_next_conduction_band_eV": 0.0, "hole_mass_mₑ": 5.6, "hole_masses_by_direction_mₑ": {"at 17° from c": 2.4, "at 17° from the normal to the bc plane": 12, "along b": 23}, "hole_density_of_states_mass_mₑ": 9.8, "effective_density_of_valence_states_at_300_K_per_cm3": 7.7e+20, "valence_top_at": "Γ", "distance_to_the_next_valence_band_eV": 0.0}, "structure": {"cell": {"a": 7.684, "b": 9.951, "c": 9.308, "beta": 107.3}, "sites": [["Pr", "4e", 0.2196, 0.0454, 0.4263], ["Pr", "4e", 0.2722, 0.0531, 0.8462], ["W", "4e", 0.0748, 0.7258, 0.4645], ["W", "4e", 0.4279, 0.7479, 0.2626], ["O", "4e", 0.0075, 0.0975, 0.1749], ["O", "4e", 0.0528, 0.1064, 0.6063], ["O", "4e", 0.0873, 0.2106, 0.9275], ["O", "4e", 0.2386, 0.6354, 0.1417], ["O", "4e", 0.2397, 0.6912, 0.8604], ["O", "4e", 0.2693, 0.6235, 0.5778], ["O", "4e", 0.4023, 0.2193, 0.3372], ["O", "4e", 0.4586, 0.0906, 0.6584], ["O", "4e", 0.4889, 0.122, 0.0957]], "relaxed_in": "r²SCAN", "starting_structure": "a measured one from the Crystallography Open Database"}, "ground_state": {"method": "r²SCAN", "program": "our DFT code", "energy_above_hull_meV_per_atom": 0, "magnetic_order_without_4f_moments": "none"}, "notes_on_the_results": {"on_the_method": {"known_error": "We have no test on bands as narrow as its electrons' and holes', whose masses depend strongly on the functional, and whose real carriers often hop as small polarons."}}, "run_times": {"this_property": ["Our DFT code, r²SCAN single point with band energies, 5 runs (52 atoms, 16 k-points): from 21 s (bands at 26 k-points) to 2.7 min (bands at 320 k-points) on 16 vCPUs (AMD EPYC), summing to 8.1 min.", "BoltzTraP2, band interpolation and Boltzmann transport (52 atoms, 20 bands, 434 irreducible k-points): 5 s on 4 vCPUs (AMD EPYC).", "Together these used 2.2 vCPU-hours."]}}